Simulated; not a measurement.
{"formula": "YCu2InO4", "space_group": "P-3m1", "property": "Seebeck coefficient against doping and temperature", "of": {"carriers": "holes"}, "method": {"name": "Boltzmann equation at a constant relaxation time, on HSE06's bands with spin–orbit coupling, as our own script fitted them to its levels and r²SCAN's", "program": "The DFT code and BoltzTraP2 26.3.1", "known_error": "In our tests on 16 doped crystals with gaps under 1 eV in r²SCAN, it missed 66 measured coefficients by 20 μV/K in the median, and nine in ten by under 70. Our checks add no k-points between the lines that a note describes, so a value can occasionally be off by several times what they show, above all where many bands cross near an edge, as in a supercell."}, "notes": ["Each mass is that of one parabolic band with as many holes and the same conductivity or Seebeck coefficient.", "While one sign of carrier conducts, the coefficient depends on how the relaxation time changes with energy, and not on its length. The second set of values has scattering in proportion to the density of states, which in doped crystals missed measurements by more, nearly always falling short, and sometimes had the wrong sign.", "Doping only moves the Fermi level in the static crystal's bands, which is crude at 10²¹ per cm³. Phonon drag and polarons are left out, and whether the crystal can be so doped or so heated isn't calculated.", "The remaining notes are on the crystal's structure and ground state.", "r²SCAN binds monovalent Cu in oxides too weakly against divalent Cu and the metal, by about 0.1 eV for each Cu atom in our test against measurement. So it makes Cu₂O unstable against CuO and Cu, though the real one is stable.", "r²SCAN puts Cu's and Ag's filled d levels too high, so such a compound's gap is typically 0.8 to 1.5 eV too narrow, and can close."], "caution": "Some of these results are doubtful; see the notes after them.", "structure": {"cell": {"a": 3.428, "c": 11.42}, "sites": [["Y", "1a", 0, 0, 0], ["Cu", "2d", "1/3", "2/3", 0.2528], ["In", "1b", 0, 0, 0.5], ["O", "2d", "1/3", "2/3", 0.0942], ["O", "2d", "1/3", "2/3", 0.4124]], "relaxed_in": "r²SCAN", "starting_structure": "a calculated one from the Open Quantum Materials Database"}, "values": {"net_doping_per_cm3": [1e+18, 1e+19, 1e+20, 1e+21], "seebeck_coefficient_microvolt_per_K": {"300 K": [756, 557, 359, 167], "600 K": [834, 635, 437, 242], "900 K": [874, 675, 477, 279]}, "seebeck_coefficient_with_scattering_by_density_of_states_microvolt_per_K": {"300 K": [735, 537, 339, 147], "600 K": [844, 646, 449, 262], "900 K": [920, 722, 524, 331]}, "seebeck_coefficient_by_axis_microvolt_per_K": {"a": {"300 K": [758, 559, 361, 168], "600 K": [835, 637, 439, 243], "900 K": [875, 676, 478, 280]}, "c": {"300 K": [707, 509, 312, 129], "600 K": [778, 579, 381, 186], "900 K": [813, 615, 417, 219]}}, "conductivity_over_relaxation_time_1e18_per_ohm_m_s": {"300 K": [0.011, 0.11, 1.1, 11], "600 K": [0.011, 0.11, 1.1, 11], "900 K": [0.012, 0.12, 1.2, 12]}, "conductivity_over_relaxation_time_by_axis_1e18_per_ohm_m_s": {"a": {"300 K": [0.015, 0.15, 1.5, 16], "600 K": [0.016, 0.16, 1.6, 17], "900 K": [0.018, 0.18, 1.8, 18]}, "c": {"300 K": [0.0013, 0.013, 0.13, 1.0], "600 K": [0.0009, 0.009, 0.089, 0.81], "900 K": [0.00073, 0.0073, 0.072, 0.68]}}, "fermi_level_below_the_valence_band_top_eV": {"300 K": [-0.17, -0.11, -0.05, 0.03], "600 K": [-0.38, -0.26, -0.14, -0.01], "900 K": [-0.61, -0.43, -0.25, -0.06]}, "conductivity_mass_in_electron_masses": {"300 K": [2.6, 2.6, 2.6, 2.6], "600 K": [2.5, 2.5, 2.5, 2.5], "900 K": [2.4, 2.4, 2.4, 2.3]}, "seebeck_mass_in_electron_masses": {"300 K": [7.6, 7.6, 7.6, 7.2], "600 K": [7.0, 7.0, 7.0, 6.8], "900 K": [6.3, 6.3, 6.3, 6.2]}, "highest_power_factor_over_relaxation_time_1e10_W_per_m_K2_s": {"300 K": 30, "600 K": 66, "900 K": 95}, "doping_at_that_power_factor_per_cm3": {"300 K": 1e+21, "600 K": 1e+21, "900 K": 1e+21}, "seebeck_coefficient_at_that_power_factor_microvolt_per_K": {"300 K": 167, "600 K": 242, "900 K": 279}, "gap_of_these_bands_eV": 1.89}, "ground_state": {"method": "r²SCAN", "program": "dft", "energy_above_hull_meV_per_atom": 40, "magnetic_order": "none"}, "notes_on_the_results": {"notes": ["The bands are r²SCAN's, corrected by a fit to HSE06's own levels at 50 k-points. Near the edges the fit misses a point that is left out of it by about 6 meV, on average.", "The bands have a gap of 1.89 eV, against a gap of 0.89 eV in r²SCAN with spin–orbit coupling.", "Within 0.3 eV of their top, the valence bands have maxima at H (2 valleys, shared by 2 bands). Valleys with a barrier of under 15 meV between them count as one. Where two bands cross, the interpolation can make the crossing look like a valley.", "The sums count the calculated bands' states within 1.2 eV of the band edges, with BoltzTraP2's limit on the Fermi function's argument (fd._FD_XMAX) set to 60. For the second set, our script finds the mean squared velocity at each energy in bins of 0.005 meV, on up to eight randomly shifted k-meshes.", "BoltzTraP2 interpolated the bands from 737 k-points that symmetry leaves distinct, and misses further points near the edges by about 1 meV. The crystal's lattice planes lie up to 11.4 Å apart, so each k-point near a band edge was put on a line of 16 across the zone, at right angles to those planes. As a check, the sums were repeated with lines of half as many, and with a Fourier series that is smoother from one line to the next, each time with other random shifts. That changes the given tables of Seebeck coefficients and conductivities by 1% or less, with a coefficient's size taken as at least 86 μV/K and at most 500.", "The values without an axis are for grains of all orientations side by side. It can conduct under 5% as well along c as it does at best, so the coefficient there is of little use.", "The highest power factor is sought among the dopings of 10¹⁷ to 10²¹ per cm³ that give the coefficient the carriers' own sign, and leave the Fermi level within 0.5 eV of the gap. At 300, 600 and 900 K it is still rising at one of those limits."]}, "run_times": {"this_property": ["r²SCAN+SOC single point with band energies, 5 runs (8 atoms, 225 k-points): from 7 s (bands at 3 k-points) to 20 s (bands at 148 k-points) on 16 vCPUs (AMD EPYC), summing to 57 s.", "Gaussian-process model of a hybrid's correction to the bands, 3 runs: 1 to 2 s each on 4 vCPUs (AMD EPYC), summing to 5 s.", "HSE06+SOC single point with band energies, 2 runs (8 atoms, 36 k-points, light settings): 48 s (bands at 19 k-points) and 77 s (bands at 24 k-points) on 16 vCPUs (AMD EPYC).", "r²SCAN+SOC single point with band energies, 4 runs (8 atoms, 225 k-points): from 47 s (bands at 139 k-points) to 65 s (bands at 140 k-points) on 16 vCPUs (Intel Xeon), summing to 3.6 min.", "BoltzTraP2, band interpolation and Boltzmann transport, 3 runs (8 atoms, 6 bands): from 17 s to 25 s (both of those: 737 irreducible k-points) on 4 vCPUs (AMD EPYC), summing to 66 s.", "BoltzTraP2, band interpolation and search for valleys (8 atoms, 6 bands, 185 irreducible k-points): 5 s on 4 vCPUs (AMD EPYC).", "Together these used 1.8 vCPU-hours."]}}